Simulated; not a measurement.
{"formula": "SnSe2", "space_group": "R-3m", "property": "pair of antisites", "of": {"defect": "Se and Sn on each other's sites", "charge": 0}, "method": {"name": "r²SCAN+rVV10 supercell, relaxed in a fixed cell", "program": "dft", "known_error": "It wasn't checked against measurement; in our tests larger cells changed it by up to 0.52 eV, and may change it by more where the two atoms aren't neighbours or leave their sites."}, "notes": ["Two nearby atoms of unlike elements, from among Se and Sn, were exchanged in a supercell of 75 atoms that repeats every 12.7 Å, and all atoms were relaxed in the fixed cell.", "This functional tends to spread electrons that may really be localised, with a distortion and a deep level, and no starting structure was made to localise a single one.", "Only the neutral defect was calculated, though in a crystal with a gap a charged one may cost less.", "The values leave out spin–orbit coupling."], "caution": "Some of these results are doubtful; see the notes after them.", "values": {"energy_to_exchange_two_nearby_atoms_eV": 2.29}, "structure": {"cell": {"a": 3.824, "c": 19.029}, "sites": [["Sn", "3a", 0, 0, 0], ["Se", "6c", 0, 0, 0.2506]], "relaxed_in": "r²SCAN+rVV10", "starting_structure": "a calculated one from the Alexandria database"}, "ground_state": {"method": "r²SCAN+rVV10", "program": "dft", "energy_above_hull_meV_per_atom": 6, "magnetic_order": "none"}, "notes_on_the_results": {"notes": ["The pair is Se–Sn (2.71 Å), whose exchange takes 2.29 eV.", "The mean distance to the atoms that were nearest to each site goes from 2.71 to 3.78 Å with Sn on Se's site (2 Sn and 1 Se, which end at 3.27 to 4.03 Å) and from 2.71 to 2.89 Å with Se on Sn's site (1 Sn and 5 Se, which end at 2.51 to 3.30 Å). Those atoms are each site's nearest before the swap, and needn't be so afterwards. The distances that shorten by 0.4 Å or more, to under 3.6 Å, are 3 Se–Sn from 3.88 to 2.83 Å and 1 Sn–Sn from 4.77 to 3.60 Å. One Sn atom moves by 1.4 Å.", "The crystal's gap in r²SCAN+rVV10 is 0.55 eV, and the swap leaves 2.0 electrons in it, about 0.4 eV above the valence band, and 2.0 electrons in the conduction band or near it. Electrons or holes crowd the band of so small a cell, and an estimate of that, 0.56 eV, has been taken off the energy. Even so, the swap's energy can lie 0.5 eV from a lone one's.", "A learned potential (PET-OMat) gave DFT its first guess, and found no other low minimum by pushing the atoms around this pair, leaving aside any in which it goes back. The relaxation kept any symmetry that the pair has, which may be all that stops its atoms from going back.", "The remaining notes are on the crystal's structure and ground state.", "The crystal's relaxation began in space group C2/m with 3 atoms in the primitive cell, and ended within 0.03 Å of the higher symmetry of space group R-3m.", "The crystal lies 6 meV per atom above another structure of this formula, a measured one (COD 1548807) in space group P-3m1.", "At its size, the gap in r²SCAN+rVV10 is typically 20 to 40% too narrow, by our tests, and can be under half the real one."]}, "run_times": {"this_property": ["The learned potential PET-OMat, relaxations of a supercell with an antisite pair (75 atoms, 1 defect position): 36 s on 16 vCPUs (Intel Xeon).", "r²SCAN+rVV10 relaxation in a fixed cell, 2 runs (75 atoms, 2×2×2 k-mesh): 43 s (7 steps) and 87 s (5 steps) on 16 vCPUs.", "r²SCAN+rVV10 single point, 3 runs (75 atoms): from 1.9 min (2×2×2 k-mesh, spin-polarised) to 5.3 min (3×3×3 k-mesh) on 16 vCPUs (Intel Xeon), summing to 9.4 min.", "r²SCAN+rVV10 single point, 2 runs (3 atoms): 6 s (200 k-points) and 7 s (675 k-points) on 4 vCPUs (Intel Xeon).", "Together these used 3.2 vCPU-hours.", "Its runs, timed or not, include those on the perfect crystal."]}}